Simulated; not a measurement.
{"formula": "Pd5Sn", "space_group": "Cmme", "property": "optical response and colour of a metal", "method": {"name": "r²SCAN", "program": "dft", "known_error": "In our tests on 21 metals, its reflectance near 633 nm missed the measured one by 4 percentage points in the median, but by 19 to 28 in copper, TiN and AuAl₂, and in an earlier test by 38 in VN."}, "notes": ["The spectrum is that of independent particles, without local fields or spin–orbit coupling. The free electrons' damping isn't calculated, but taken as 0.1 eV. The transitions between bands are smeared by 0.1 eV, and their lifetimes, which would smooth peaks and dips, are left out.", "A reflectance is a flat surface's at normal incidence, and the colour is that of its mirror reflection in daylight. They and ε are means over polarisations. The film is free-standing and has that mean ε, and the sunlight is AM1.5G. The sphere is far smaller than the wavelength, and a value for a range is a mean over photon energy.", "The lowest plasmon is taken as the first energy at which ε₁ rises through zero with an ε₂ under 2, or under 5 if that zero is sharp."], "structure": {"cell": {"a": 5.687, "b": 7.662, "c": 8.607}, "sites": [["Pd", "4a", 0.25, 0, 0], ["Pd", "4g", 0, 0.25, 0.1687], ["Pd", "4g", 0, 0.25, 0.4987], ["Pd", "8l", 0.25, 0, 0.3345], ["Sn", "4g", 0, 0.25, 0.8267]], "relaxed_in": "r²SCAN", "starting_structure": "a calculated one, made by putting other elements into a structure from the Materials Project or the Crystallography Open Database and relaxing it with the learned potential PET-OMat"}, "values": {"unscreened_plasma_energy_of_free_electrons_eV": 3.81, "least_unscreened_plasma_energy_over_polarisations_eV": 3.7, "polarisation_of_plasmon_and_onset": "none, as they are those of the mean ε", "lowest_plasmon_eV": null, "interband_onset_eV": null, "reflectance_percent": {"450 nm": 58, "550 nm": 62, "633 nm": 65, "650 nm": 66}, "permittivity_at_633_nm": {"ε1": -9.9, "ε2": 19}, "interband_ε2": {"0.5 eV": 120, "0.75 eV": 64, "1 eV": 49, "1.25 eV": 36, "1.5 eV": 27, "2 eV": 18, "3 eV": 9.9, "5 eV": 5.8}, "plasmonic_quality_−ε1/ε2_at_633_nm": 0.53, "colour_CIELAB": {"L*": 83, "a*": 0, "b*": 4, "C*": 4}, "sunlight_absorbed_by_an_opaque_piece_percent": 33, "daylight_through_a_10_nm_film_percent": 25, "width_of_hyperbolic_range_eV": 0.0, "absorption_of_a_small_sphere_in_water_um2_per_um3": {"400 to 700 nm": 19, "700 to 1350 nm": 4.0}, "mean_interband_ε2_from_800_to_2500_nm": 53}, "ground_state": {"method": "r²SCAN", "program": "dft", "energy_above_hull_meV_per_atom": 0, "magnetic_order": "none"}, "notes_on_the_results": {"notes": ["The free electrons' plasma energy is 3.81 eV (3.8 along a, 3.7 along b and 3.9 along c). The mean ε₁ first rises through zero at 7.62 eV, but with an ε₂ of 3.3 that is too damped to count as a plasmon. With such a loss a zero counts only if its width is under a fifth of its energy, and this one's width is more than that energy. The mean ε has no plasmon up to 24 eV.", "The mean ε₂ of the transitions between bands is already over 1 at 0.3 eV, the lowest energy that is looked at, so no onset is given.", "At 633 nm, depending on the polarisation, it reflects 62% along a, 67% along b and 66% along c, a contrast of 5 points.", "The absorption of a small sphere of it in water has no strong, clear peak between 0.5 and 5 eV, but rises to 71 μm² per μm³ by 5 eV. The sphere's plasmon needs ε₁ near −3.5 and a small ε₂.", "From 7.45 eV to 7.81 eV, ε₁ is negative for one polarisation and positive for another, and that is the widest of several such stretches. But to count as hyperbolic it has to be larger in size than ε₂ in both, and no such range is 0.05 eV wide. Within that stretch it comes nearest at 7.56 eV, where ε is −0.17 + 3.5i along a, 0.17 + 3.2i along b and −0.08 + 3.4i along c."]}, "run_times": {"this_property": ["r²SCAN single point with independent-particle optics (12 atoms, 405 k-points, 213 bands, k·p interpolation between the k-points): 5.4 min on 4 vCPUs (AMD EPYC)."]}}